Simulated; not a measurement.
{"formula": "RbInF4·2H2O", "space_group": "C2/c", "property": "band gap", "method": {"name": "HSE06, without phonons or spin–orbit coupling, but for the values that name the coupling", "program": "dft"}, "notes": ["Coordinates of k are in the reciprocal axes of the conventional cell."], "values": {"band_gap_eV": 7.15, "gap_type": "indirect", "valence_top_at": "zone-boundary point k = (1, 0, 0)", "conduction_bottom_at": "Γ", "least_direct_gap_eV": 7.23, "least_direct_gap_at": "Γ", "band_gap_with_spin_orbit_eV": 7.15}, "structure": {"cell": {"a": 12.297, "b": 6.473, "c": 9.249, "beta": 125.4}, "sites": [["Rb", "4e", 0, 0.2177, 0.25], ["In", "4c", 0.25, 0.25, 0], ["O", "8f", 0.1255, 0.3742, 0.7323], ["H", "8f", 0.0473, 0.2857, 0.6472], ["H", "8f", 0.1738, 0.4078, 0.6779], ["F", "8f", 0.0792, 0.1581, 0.977], ["F", "8f", 0.2404, 0.4588, 0.5863]], "relaxed_in": "r²SCAN", "starting_structure": "a calculated one from the Open Quantum Materials Database"}, "ground_state": {"method": "r²SCAN", "program": "dft", "energy_above_hull_meV_per_atom": 0, "band_gap_eV": 5.84, "magnetic_order": "none"}, "notes_on_the_results": {"notes": ["Spin–orbit coupling doesn't change the gap in r²SCAN on this structure, and so is taken not to change HSE06's."], "on_the_method": {"known_error": "In our tests on 19 crystals other than halides to which it gave over 6 eV, HSE06 missed the measured gap, mostly an edge of absorption, by 0.65 eV on average, and was usually too narrow."}}, "run_times": {"this_property": ["HSE06 single point with band energies (24 atoms, 18 k-points, bands at 4 k-points): 24 s on 16 vCPUs (Intel Xeon).", "r²SCAN+SOC single point with band energies (24 atoms, 36 k-points, with a search for the band edges over many further k-points): 7 s on 16 vCPUs (AMD EPYC).", "Together these used 8.3 vCPU-minutes.", "Of these, the runs added for a study of the band edges with spin–orbit coupling (methods run: r²SCAN+SOC) used 1.9 vCPU-minutes.", "A calculation may also rest on runs that weren't added for it."]}}